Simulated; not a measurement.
{"formula": "Fr3MoCl6", "space_group": "P-31c", "property": "Bader charges", "method": {"name": "r²SCAN+U+rVV10 (U = 2.7 eV on Mo), with Bader's analysis of the density", "program": "our DFT code", "known_error": "In our tests on over 100 crystals, our DFT code's and VASP's mean charges of an element differed by 0.01 e in the median, and by about 0.3 e at most, in perchlorates, where our DFT code's match a calculation with all the electrons."}, "notes": ["A Bader charge is not an oxidation state: in a salt it's usually smaller, and in an alloy it also counts how the atoms share the space.", "Our own script averages the atoms' charges, and gives any maximum of the density on a bond between two like atoms of a non-metal or metalloid to those atoms.", "The values leave out spin–orbit coupling.", "The remaining notes are on the crystal's structure and ground state.", "Nearly all the compounds of Fr from which the hull is built are copies of like elements' compounds, so a missing competing phase is likelier than usual.", "r²SCAN+U+rVV10 can choose the wrong magnetic order, or give one to a crystal that really has none."], "caution": "The crystal's structure or ground state is in some doubt; see the notes after the results.", "values": {"mean_charges_e": {"Fr": 0.89, "Mo": 1.76, "Cl": -0.74}, "mean_basin_volumes_Å3": {"Fr": 44.1, "Mo": 14.2, "Cl": 34.2}}, "structure": {"cell": {"a": 8.418, "c": 13.401}, "sites": [["Fr", "2a", 0, 0, 0.25], ["Fr", "4f", "1/3", "2/3", 0.5723], ["Mo", "2c", "1/3", "2/3", 0.25], ["Cl", "12i", 0.0967, 0.4218, 0.1426]], "relaxed_in": "r²SCAN+U+rVV10 (U = 2.7 eV on Mo)", "starting_structure": "a guess, made by putting other elements into another crystal's structure, with its cell estimated from like compounds, by learned potentials and a fit to DFT's volumes"}, "ground_state": {"method": "r²SCAN+U+rVV10", "program": "our DFT code", "energy_above_hull_meV_per_atom": 63, "magnetic_order": "ferromagnetic", "kind_of_order_is_decided_in_this_method": false}, "notes_on_the_results": {"notes": ["The basins leave out 14% of the cell, where the density is under 0.001 electrons per bohr³.", "The remaining notes are on the crystal's structure and ground state.", "The magnetic order is undecided, since the lowest states are too close to rank with confidence. The spins lie 8.3 Å or more apart and hardly couple, so they would be paramagnetic at all but the lowest temperatures.", "The gap depends on the order: in r²SCAN+U+rVV10 and on the same k-points, another state, with opposed spins and no net moment, has a gap that is 0.06 eV wider.", "The gap in r²SCAN+U+rVV10 may be too narrow, but a U on Mo or W can also open a gap in a crystal that is really a metal."]}, "run_times": {"this_property": ["Our DFT code, r²SCAN+U+rVV10 single point with Bader charges (20 atoms, 48 k-points, spin-polarised): 94 s on 16 vCPUs (Intel Xeon)."]}}